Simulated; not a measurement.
{"formula": "Er2CF2", "space_group": "P-3m1", "property": "effective masses", "method": {"name": "r²SCAN without spin–orbit coupling or phonons, as the bare bands' conductivity masses, averaged over each edge's carriers at 300 K", "program": "Our DFT code and BoltzTraP2 26.3.1", "known_error": "We have no test with 4f electrons in the core, and in our tests against HSE06 with spin–orbit coupling, r²SCAN's mean masses were 8% off for the electrons of 12 semiconductors and 13% off for the holes of nine, which were mostly too light."}, "notes": ["A carrier's mass is the harmonic mean over directions.", "The distance to the next band is the least at one k-point, among the states within 0.1 eV of the edge.", "Real 4f levels, which are left out, can lie within the gap, and then take the place of a band edge.", "Coordinates of k are in the reciprocal axes of the conventional cell.", "The remaining notes are on the crystal's structure and ground state.", "Er is calculated as trivalent, with its 4f electrons held in the core, so their moment and levels are left out. Its PAW file is pslibrary's, regenerated with an added f projector that was set by agreement with VASP.", "The gap in r²SCAN is typically 20 to 30% too narrow, by our tests."], "caution": "Some of these results are doubtful; see the notes after them.", "values": {"electron_mass_mₑ": 0.54, "electron_masses_by_direction_mₑ": {"in the ab plane": 0.45, "along c": 0.86}, "electron_density_of_states_mass_mₑ": 1.3, "effective_density_of_conduction_states_at_300_K_per_cm3": 3.9e+19, "conduction_bottom_at": "M", "distance_to_the_next_conduction_band_eV": 3.11, "hole_mass_mₑ": 2.3, "hole_masses_by_direction_mₑ": {"in the ab plane": 1.6, "along c": 17}, "hole_density_of_states_mass_mₑ": 7.9, "effective_density_of_valence_states_at_300_K_per_cm3": 5.5e+20, "valence_top_at": "near k = (0.04, 0, 0.3)", "distance_to_the_next_valence_band_eV": 0.0}, "structure": {"cell": {"a": 3.61, "c": 6.216}, "sites": [["Er", "2d", "1/3", "2/3", 0.2138], ["C", "1a", 0, 0, 0], ["F", "2d", "1/3", "2/3", 0.6128]], "relaxed_in": "r²SCAN", "starting_structure": "a calculated one, made by putting other elements into a structure from the Materials Project or the Crystallography Open Database and relaxing it with the learned potential PET-OMat"}, "ground_state": {"method": "r²SCAN", "program": "our DFT code", "energy_above_hull_meV_per_atom": 0, "magnetic_order_without_4f_moments": "none"}, "notes_on_the_results": {"notes": ["HSE06 puts the valence top at A, so the holes' masses may differ from these."]}, "run_times": {"this_property": ["Our DFT code, r²SCAN single point with band energies, 6 runs (5 atoms, 196 k-points): from 6 s (bands at 1 k-point) to 12 s (bands at 320 k-points) on 4 vCPUs (Intel Xeon), summing to 60 s.", "BoltzTraP2, band interpolation and Boltzmann transport (5 atoms, 3 bands, 601 irreducible k-points): 11 s on 4 vCPUs (Intel Xeon).", "Together these used 4.7 vCPU-minutes."]}}